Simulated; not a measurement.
{"formula": "KIn4", "space_group": "I4/mmm", "property": "relaxed structure and formation energy", "method": {"name": "r²SCAN", "program": "dft", "known_error": "On alloys and other crystals with few anions or none in our tests, it missed measured formation enthalpies by 0.05 eV per atom and volumes by 1.5% on average. Its competing phases and elements may have used one too. Put on one zero, their energies agreed within 0.13 meV per atom in nine of ten, but about one magnetic run in fifty ended in another state."}, "notes": ["A learned potential took the relaxation's first steps, and DFT finished it. No distortion of lower symmetry was looked for, except any that an order of spins or orbitals brings, so the crystal may be unstable against one.", "The hull is built from a list of measured and predicted phases of these elements, in the same method. Most of those were relaxed by a learned potential and then loosely by DFT, which in a few left the potential's cell as it was.", "The states at the Fermi level are averaged over about 0.1 eV.", "A label such as In1 counts that element's sites, in the structure's order.", "The formation energy is relative to bcc K and tetragonal In.", "Our list of phases has no other structure of this formula, so none was compared."], "structure": {"cell": {"a": 4.846, "c": 12.755}, "sites": [["K", "2a", 0, 0, 0], ["In", "4d", 0, 0.5, 0.25], ["In", "4e", 0, 0, 0.3879]], "relaxed_in": "r²SCAN", "before_relaxation": {"source": "a calculated one from the Materials Project", "space_group": "I4/mmm", "cell": {"a": 4.861, "c": 12.698}, "sites": [["K", "2a", 0, 0, 0], ["In", "4d", 0, 0.5, 0.25], ["In", "4e", 0, 0, 0.3877]]}}, "values": {"formation_energy_eV_per_atom": -0.25, "energy_above_hull_meV_per_atom": 0, "cohesive_energy_eV_per_atom": 2.34, "band_gap_eV": 0.0, "states_at_fermi_level_per_eV_per_atom": 0.24, "unenhanced_sommerfeld_coefficient_mJ_per_K2_per_mol_of_atoms": 0.57, "density_g_per_cm3": 5.53, "volume_Å3_per_atom": 29.95, "magnetic_order": "none", "dimensions_of_bonding": 3, "is_polar": false, "nearest_neighbours_Å": {"In–In": 2.86, "K–In": 3.71}, "neighbours": {"K": "16 In (8 at 3.71 and 8 at 4.00 Å)", "In1": "8 In (4 at 2.99 and 4 at 3.43 Å) and 4 K at 4.00 Å [distorted cuboctahedron]", "In2": "5 In (1 at 2.86 and 4 at 2.99 Å) and 4 K at 3.71 Å"}, "lowest_mixture_of_other_formulas": [{"formula": "KIn7", "space_group": "P4/mmm", "share_of_atoms": 0.571, "formation_energy_eV_per_atom": -0.166, "structure_is_by_analogy": true}, {"formula": "K3In7", "space_group": "Cmcm", "share_of_atoms": 0.429, "formation_energy_eV_per_atom": -0.27, "structure_is_by_analogy": true}], "energy_above_that_mixture_meV_per_atom": -39}, "notes_on_the_results": {"notes": ["The relaxed crystal is itself among the listed phases, one from the Materials Project, and the Materials Project or the COD lists a sample in its space group.", "No moments survive from a start with parallel spins."]}, "run_times": {"relaxation_and_ground_state": ["r²SCAN single point, 4 runs (5 atoms): from 6 s (200 k-points, light settings) to 7 s (200 k-points, spin-polarised, light settings) on 4 vCPUs (AMD EPYC), summing to 27 s.", "r²SCAN relaxation (5 atoms, 243 k-points, 5 steps): 9 s on 4 vCPUs (AMD EPYC).", "r²SCAN single point with band energies (5 atoms, 288 k-points, bands at 153 k-points): 11 s on 4 vCPUs (AMD EPYC).", "Together these used 3.1 vCPU-minutes."]}}